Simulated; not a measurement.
{"formula": "KTcO4", "space_group": "I4_1/a", "property": "point defect", "of": {"defect": "interstitial K"}, "method": {"name": "DD-RSH-CAM supercell at one k-point, with the atoms held where r²SCAN left them after a search in PBEsol, and corrected for its size", "program": "VASP 6.6.1, with our DFT code for the band gap and the permittivities, and pydefect 0.10.1 for the correction"}, "notes": ["Charges from +1 to −3 were calculated, in a supercell of 60 atoms whose images lie 10.9 Å apart. There, at one mean-value k-point, away from Γ, VASP relaxed twelve defect structures with PBEsol, and then, with r²SCAN, the best at each charge that the defect held. A relaxation stops, often at its first step in the second functional, once it is predicted to gain under 4 meV more in the first or 8 meV in the second, and that gain is counted. One that runs out of steps may have up to 50 meV left. The size correction (after Kumagai and Oba) uses a static permittivity of 4.8 to 5.6 by axis.", "VASP then ran DD-RSH-CAM on three of the defect's structures and on the perfect cell, with the atoms held. Those are the states that were stable in r²SCAN or might become so, and the hybrid hasn't tested any other charge. The valence-band top is the perfect cell's highest level, moved by r²SCAN's step from its k-point to the true top, and the gap of 7.1 eV is DD-RSH-CAM's by our DFT code. DD-RSH-CAM's share of exact exchange falls from 100% at short range to 37% at long range, which is the inverse of the crystal's electronic permittivity, and is half way between at 0.4 Å. Where a band edge is made of d levels whose shell isn't full, DD-RSH-CAM's gap can be far too wide: by 1 to 3 eV in the monoxides from MnO to NiO (Liu et al., 2020, J. Phys.: Condens. Matter 32, 015502). In our tests it is 0.7 eV too wide in TiO₂, whose shell is empty, and in LiCoO₂, whose cobalt has no moment, it is 6.5 eV where HSE06 gives 4.2.", "Only its likeliest places were calculated, so a lower one may have been missed. Only the nearest neighbours are listed, so longer bonds may be left out.", "The remaining notes are on the crystal's structure and ground state.", "The gap in r²SCAN is typically 20 to 30% too narrow, by our tests."], "caution": "Some of these results are doubtful; see the notes after them.", "structure": {"origin_choice": 2, "cell": {"a": 5.657, "c": 12.62}, "sites": [["K", "4a", 0, 0.25, 0.125], ["Tc", "4b", 0, 0.25, 0.625], ["O", "16f", 0.1198, 0.0314, 0.7024]], "relaxed_in": "r²SCAN", "starting_structure": "a calculated one from the Materials Project"}, "values": {"host_band_gap_eV": 7.12, "stable_charges": [1, 0], "further_charges_may_be_stable": true, "transition_levels": [{"charges": "+1/0", "above_valence_band_eV": 5.51, "below_conduction_band_eV": 1.6}]}, "ground_state": {"method": "r²SCAN", "program": "our DFT code", "energy_above_hull_meV_per_atom": 0, "magnetic_order": "none"}, "notes_on_the_results": {"notes": ["As the Fermi level rises through the gap, the defect's charge goes from +1 to 0. (+1/0) lies 5.51 eV above the valence-band top and 1.60 eV below the conduction-band bottom. No negative state was found to be stable in the gap (but no starting structure put a second electron into the first one's distortion).", "Counting from the valence-band top, the study from r²SCAN's energies, in HSE06's gap of 4.8 eV, has (+1/0) at 3.05 eV. That puts (+1/0) 1.72 eV below HSE06's conduction-band bottom. That study's energy at a charge of 0 isn't plain r²SCAN's, whose self-interaction tends to spread a carrier. The trapped electron's energy is taken from its orbital, as calculated in the same structure without that carrier.", "At a charge of +1, it has 7 O at 2.52 to 2.94 Å and 1 K at 3.04 Å, and one K atom has moved 0.8 Å away from it. At a charge of 0, with one unpaired electron and 75% of the atoms' spin on one Tc, it has 6 O at 2.54 to 2.84 Å and 1 K at 3.07 Å.", "At a charge of 0, DD-RSH-CAM leaves a force of 0.9 eV/Å, net of any in the perfect cell, on an atom, so that state might gain up to some tenths of an eV by relaxing. With self-interaction taken out, the study in r²SCAN traps an electron 1.72 eV from the conduction-band bottom, at a charge of 0. Methods can differ by half an eV or more on such a carrier, even on one structure.", "The remaining notes are on the crystal's structure and ground state.", "Learned potentials relaxed some other structures of this formula and put them higher, and DFT didn't calculate them, so one may still be lower."], "on_the_method": {"known_error": "This sort of defect wasn't checked systematically, but donors' levels deeper than 0.1 eV were 0.4 eV from measured ones on average, and anion vacancies' 0.2 eV."}}, "run_times": {"this_property": ["Our DFT code, r²SCAN DFPT permittivity and Born charges with their ground state (12 atoms, 4×4×4 k-mesh, further k-points of its own for the field's response): 9 s on 16 vCPUs (AMD EPYC).", "Our DFT code, RPA@r²SCAN dielectric matrix at one q-point with its ground state (12 atoms, 4 k-points, 842 empty bands, 150 eV screening cutoff): 17 s on 16 vCPUs (Intel Xeon).", "Our DFT code, DD-RSH-CAM single point (12 atoms, 32 k-points): 22 s on 16 vCPUs (Intel Xeon).", "Our DFT code, r²SCAN single point (12 atoms, 4×4×4 k-mesh): 7 s on 4 vCPUs (AMD EPYC).", "Our DFT code, HSE06 single point (12 atoms, 32 k-points): 39 s on 16 vCPUs (AMD EPYC).", "Our DFT code, r²SCAN single point with band energies (12 atoms, 5×5×5 k-mesh, bands at 4 k-points): 7 s on 4 vCPUs (AMD EPYC).", "Our DFT code, r²SCAN DFPT Γ-point phonons, permittivity and Born charges with their ground state (12 atoms, 4×4×4 k-mesh, further k-points of its own for the field's response): 20 s on 16 vCPUs (AMD EPYC).", "pydefect, finite-size charge corrections, 22 runs: 2 to 3 s each on 4 vCPUs, summing to 50 s.", "Its runs, timed or not, include those on the perfect crystal, and the semilocal search for the defect's structures."]}}